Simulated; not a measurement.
{"film": "amorphous In–Ga–Zn oxide (In:Ga:Zn = 2:1:3)", "defect": "an oxygen vacancy", "method": "Plane-wave PAW DFT in VASP 6.6.1, with the potentials In_d, Ga_d_GW, Zn, O and H, at 450 eV, in a periodic amorphous cell of about 72 metal atoms, made self-consistent at the one k-point (¼, ¼, ¼). Each run begins with a rough one in PBEsol, which in a charged cell gives a BRMIX warning, as it starts from neutral atoms. Every run is a single point at a structure that r²SCAN relaxed in our DFT code, in a cell that a learned potential had quenched. A defect's structure is a minimum from a search about one site. It needn't be the lowest there, nor its charge the stable one. The cell has one defect for about 100 O, and a uniform background cancels any charge. Its O are matched to the perfect film's by the least movement, which also names any vacant site, and a distance from the defect is from the nearest of that site and its H. The O K edge is the absorption of X-rays by one O's 1s electron, in the dipole approximation, as the mean of three polarisations. The cell is made self-consistent, without spin, with a whole 1s electron or half of one taken from that O and from the cell, in the meta-GGA r²SCAN or LAK. With that density held, the empty levels are found at four special k-points. A line's energy is its level, plus the cost in total energy of the whole hole in the same functional, plus one constant for each method, which puts crystalline ZnO's highest peak at 537.6 eV, the median of seven published spectra, which span 1.1 eV. Lines are Gaussians, 1 eV wide at half height, and there are no vibrations or excitations of a second electron. Everything is for 528 to 548 eV. The edge is where the cross-section first reaches 0.25 Mb, the mean energy is weighted by it, and a peak is a maximum that stands out by 3% of the highest. An initial-state shift is the depth of r²SCAN's 1s level with no hole, less the mean in the perfect cell. For that, the levels of the half of the atoms that lie furthest from the defect are aligned with the perfect cell's. The O is the hydroxyl's, or at a vacancy the one within 4 Å whose level the vacancy changes most, up or down. It's compared with the O at the same site of the perfect film. A film's spectrum would be the mean over all its O. In, Ga and Zn count as bonded to O within 2.65, 2.35 and 2.5 Å, and to H within 2.45, 2.2 and 2.25, and H to O within 1.3.", "film's_making": "The film is modelled by 7 cubic, periodic and stoichiometric cells of 162 atoms, with no surface and no hydrogen of their own. A learned potential cooled each from a melt, at 10 K/ps from 1,900 to 700 K, at no pressure. 3 more of this film's cells were dropped for beginning to crystallise. r²SCAN relaxed the cells to zero pressure, though a cube keeps a shear stress of about 1 GPa, and aged them: it put a vacancy (neutral, and +2) or a proton at each O, or a hydride beside each metal atom, relaxed, undid that and relaxed again, and kept any form that was over 0.04 eV lower with no O–O or metal–metal bond. A wider search can still find lower ones. A sputtered or ALD film isn't made so, and its structure may differ.", "known_errors": "At three sites in r²SCAN with a whole hole, a 3×3×3 mesh in place of the four k-points changed the cross-section by 1% on average, and moved the edge and peaks by at most 0.1 eV, though a faint peak can come or go. No larger cell was tried, and no second code has repeated a spectrum.", "lab_check": "Six measured peaks of crystalline β-Ga₂O₃, In₂O₃ and Mg(OH)₂ were compared with our nearest ones. On the scale that we had fixed beforehand, from the highest peaks of ZnO and MgO, r²SCAN's with a whole hole were 1.0 eV off on average, or 30% of the peaks' spacing, which misses our bar of 15%. That matched different peaks of MgO, so after seeing the spectra we set the scale here on ZnO alone. On it the miss is 0.5 eV (15%) with a whole hole in either functional, which is no fresh test. Half a hole does as well on the oxides, but gives no separate first peak in the hydroxide. The heights weren't checked, and we found no measured spectrum of a film like these or of a defect.", "series": "O K edges: oxygen vacancies in amorphous In–Ga–Zn oxide (In:Ga:Zn = 2:1:3)", "cell": {"name": "cell 7, site 161", "atoms_with_no_defect": "In24 Ga12 Zn36 O90", "side_Å": 12.76, "film's_density_g/cm³": 6.06}, "charge": "0", "metals_about_the_vacant_site_in_the_perfect_film": "In2Zn2", "atoms_within_4_Å_of_the_defect_or_described_below,_by_their_numbers_in_this_cell,_xyz_in_Å": "the vacant site: 0.00 0.00 0.00; In 9: -0.19 1.25 0.34; Zn 56: 0.62 -1.33 1.51; In 11: 0.72 0.32 -2.23; O 150: -2.18 1.65 -0.51; O 93: -0.68 1.75 2.26; O 96: 0.27 2.39 -1.71; O 121: 1.46 -1.61 -2.09; Zn 63: -3.05 -0.20 -0.19; O 94: -1.22 -0.40 -2.80; O 120: -2.53 -0.44 1.72; Zn 61: 2.70 1.22 0.92; O 117: 2.49 -0.56 1.85; O 138: 2.67 1.27 -1.10; O 100: 0.79 -3.08 0.61; O 133: 1.52 2.85 0.91; O 75: -2.59 -2.16 -0.55; Zn 60: -1.14 -3.45 0.22; Zn 44: -1.79 -2.20 -2.37; Zn 57: 2.23 -2.90 -0.85; Ga 24: -2.32 1.14 2.74; O 140: 0.23 -1.73 3.44", "O": "atom 100", "is": "the most changed O within 4 Å", "neighbours_(and_how_many_O_each_metal_has)": "Zn at 1.94 Å (3 O), Zn at 1.97 Å (3 O), Zn at 2.01 Å (4 O), Zn at 2.06 Å (4 O)", "from_the_defect_Å": 3.24, "in_the_perfect_film": "Zn at 1.93 Å (3 O), Zn at 1.99 Å (4 O), Zn at 2.03 Å (4 O), Zn at 2.04 Å (4 O)", "moved_from_there_Å": 0.03, "initial-state_shift_in_r²SCAN_eV": 0.56, "of_which_the_change_from_the_perfect_film_eV": 0.22, "absorption_in_the_perfect_film": {"cross-section_in_Mb_at_every_0.5_eV_from_528_eV": {"r²SCAN, whole hole": "0.00 0.00 0.00 0.00 0.00 0.00 0.02 0.07 0.18 0.40 0.73 0.92 0.98 1.07 1.18 1.07 0.79 0.68 0.78 0.84 0.73 0.65 0.64 0.61 0.53 0.47 0.47 0.50 0.49 0.45 0.41 0.35 0.30 0.27 0.24 0.22 0.23 0.26 0.29 0.32 0.36", "r²SCAN, half a hole": "0.00 0.00 0.00 0.00 0.00 0.02 0.06 0.12 0.23 0.41 0.59 0.71 0.88 1.14 1.30 1.12 0.85 0.87 1.05 1.04 0.91 0.88 0.88 0.79 0.69 0.63 0.65 0.65 0.60 0.56 0.51 0.43 0.37 0.31 0.27 0.27 0.29 0.31 0.33 0.37 0.41", "LAK, whole hole": "0.00 0.00 0.00 0.00 0.00 0.01 0.03 0.09 0.23 0.49 0.79 0.93 0.97 1.04 1.08 0.93 0.73 0.70 0.80 0.81 0.70 0.64 0.62 0.58 0.50 0.45 0.45 0.48 0.47 0.43 0.39 0.34 0.29 0.26 0.24 0.21 0.23 0.25 0.28 0.31 0.36"}, "peaks_in_eV_(and_Mb)": {"r²SCAN, whole hole": "535.0 (1.18), 537.4 (0.84), 541.7 (0.50)", "r²SCAN, half a hole": "535.0 (1.30), 537.2 (1.07)", "LAK, whole hole": "534.9 (1.09), 537.2 (0.82), 541.7 (0.48)"}, "edge_eV": {"r²SCAN, whole hole": 532.2, "r²SCAN, half a hole": 532.07, "LAK, whole hole": 532.06}, "mean_energy_eV": {"r²SCAN, whole hole": 538.23, "r²SCAN, half a hole": 538.54, "LAK, whole hole": 538.15}}, "absorption_with_the_defect": {"cross-section_in_Mb_at_every_0.5_eV_from_528_eV": {"r²SCAN, whole hole": "0.00 0.00 0.00 0.00 0.00 0.00 0.03 0.11 0.26 0.53 0.81 0.86 0.80 0.86 1.06 1.08 0.85 0.77 0.84 0.79 0.65 0.59 0.58 0.59 0.55 0.47 0.46 0.50 0.51 0.49 0.44 0.40 0.35 0.33 0.31 0.28 0.26 0.27 0.29 0.31 0.35", "r²SCAN, half a hole": "0.00 0.00 0.00 0.00 0.00 0.03 0.09 0.19 0.32 0.51 0.69 0.76 0.83 0.96 1.12 1.09 0.94 0.99 1.08 0.95 0.80 0.76 0.79 0.78 0.66 0.59 0.62 0.66 0.64 0.59 0.55 0.49 0.43 0.40 0.35 0.31 0.31 0.32 0.33 0.37 0.43", "LAK, whole hole": "0.00 0.00 0.00 0.00 0.00 0.01 0.05 0.14 0.33 0.64 0.83 0.81 0.78 0.86 1.01 0.96 0.77 0.77 0.83 0.75 0.63 0.58 0.56 0.57 0.53 0.44 0.43 0.48 0.49 0.47 0.43 0.39 0.35 0.32 0.31 0.27 0.25 0.26 0.28 0.31 0.36"}, "peaks_in_eV_(and_Mb)": {"r²SCAN, whole hole": "533.3 (0.87), 535.3 (1.12), 537.1 (0.85), 541.9 (0.52)", "r²SCAN, half a hole": "535.2 (1.14), 537.0 (1.08), 539.2 (0.80), 541.6 (0.66)", "LAK, whole hole": "533.1 (0.84), 535.1 (1.02), 537.0 (0.83), 541.9 (0.49)"}, "edge_eV": {"r²SCAN, whole hole": 531.97, "r²SCAN, half a hole": 531.76, "LAK, whole hole": 531.83}, "mean_energy_eV": {"r²SCAN, whole hole": 538.36, "r²SCAN, half a hole": 538.58, "LAK, whole hole": 538.28}}, "change_from_the_perfect_film_eV": {"edge": {"r²SCAN, whole hole": -0.23, "r²SCAN, half a hole": -0.31, "LAK, whole hole": -0.23}, "mean energy": {"r²SCAN, whole hole": 0.12, "r²SCAN, half a hole": 0.04, "LAK, whole hole": 0.13}}, "run_times": ["r²SCAN ground state, with core levels and field gradients, in VASP, 2 runs (161 to 162 atoms): 465 to 673 s each on 16 vCPUs (AMD EPYC, Intel Xeon).", "r²SCAN single point with a core hole, and its absorption at that density, in VASP, 2 runs (161 to 162 atoms): 2,327 to 2,976 s each on 16 vCPUs (AMD EPYC).", "r²SCAN single point with half a core hole, and its absorption at that density, in VASP, 2 runs (161 to 162 atoms): 1,292 to 2,048 s each on 16 vCPUs (AMD EPYC).", "LAK single point with a core hole, and its absorption at that density, in VASP, 2 runs (161 to 162 atoms): 2,146 to 2,517 s each on 16 vCPUs (AMD EPYC, Intel Xeon).", "LAK ground state, with core levels and field gradients, in VASP, 2 runs (161 to 162 atoms): 558 to 786 s each on 16 vCPUs (Intel Xeon)."]}